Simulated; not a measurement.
{"formula": "La3NTe3", "space_group": "C2/m", "property": "refractive index and optical absorption", "method": {"name": "r²SCAN+rVV10 by independent particles, moved to HSE06's gap, without excitons, local fields, phonons or spin–orbit coupling", "program": "dft", "known_error": "In our tests on 54 crystals with direct gaps over 1.2 eV, it missed the refractive index measured below the gap by 3% on average, while Abbe numbers were about a quarter too high, and absorption near the edge was often only half the measured."}, "notes": ["If p, d or f levels of Te form a band edge, spin–orbit coupling mixes them, which can brighten a weak or forbidden transition, though not one that parity forbids. r²SCAN+rVV10 misplaces the f levels of La, so the transitions from or to them are unreliable.", "The onsets share the error of HSE06's gap. In our tests on 150 semiconductors to which it gave 1 to 4 eV, HSE06 missed the measured gap by 0.3 eV on average, and was up to about 1 eV too narrow in ionic ones.", "Coordinates of k are in the reciprocal axes of the conventional cell.", "The remaining notes are on the crystal's structure and ground state.", "The gap in r²SCAN+rVV10 is typically 20 to 30% too narrow, by our tests."], "caution": "Some of these results are doubtful; see the notes after them.", "values": {"refractive_index_at_long_wavelengths": 2.81, "electronic_permittivity": 7.92, "refractive_index_at_589_nm": 3.28, "refractive_index_at_589_nm_by_polarisation": {"along b": 3.23, "perpendicular to the ab plane": 3.24, "along a": 3.36}, "birefringence_at_long_wavelengths": 0.105, "birefringence_at_589_nm": 0.131, "abbe_number": null, "onset_of_direct_absorption_at_1_per_μm_eV": 2.08, "onset_above_band_gap_eV": 0.33, "onset_of_direct_absorption_at_10_per_μm_eV": 2.7, "direct_absorption_at_589_nm_per_μm": 1.5, "efficiency_of_an_ideal_solar_cell_0.5_μm_thick_by_direct_absorption_percent": 17.0}, "structure": {"cell": {"a": 8.797, "b": 13.007, "c": 7.905, "beta": 102.78}, "sites": [["La", "4i", 0.1031, 0, 0.3371], ["La", "8j", 0.2049, 0.3555, 0.2197], ["N", "4i", 0.1691, 0, 0.6508], ["Te", "4g", 0, 0.1633, 0], ["Te", "4h", 0, 0.2525, 0.5], ["Te", "4i", 0.3895, 0, 0.1541]], "relaxed_in": "r²SCAN+rVV10", "starting_structure": "a calculated one from the Alexandria database"}, "ground_state": {"method": "r²SCAN+rVV10", "program": "dft", "energy_above_hull_meV_per_atom": 32, "magnetic_order": "none"}, "notes_on_the_results": {"notes": ["Every transition is moved up by 0.40 eV, which makes the least direct gap 2.02 eV, as in HSE06. The band gap in HSE06 is 1.75 eV, and without phonons nothing is absorbed between the two.", "The transition across r²SCAN+rVV10's least direct gap, at the zone-boundary point k = (0, 0, 0.5), is weak: its Kane energy 2|p|²/m is 0.29 eV, as a mean over polarisations. The first transition at that point whose mean Kane energy is 1 eV or more lies 0.79 eV higher.", "The polarisations' onsets lie close together: their spread, from where one reaches 1 per μm to where all do, is 0.06 eV.", "Up to 9 eV, the mean ε₂, smoothed, has a peak of 11 at 4.0 eV.", "Light of 589 nm lies above the direct gap, so the index there is the real part of a complex one, which we haven't tested and which can change fast with the wavelength. The mean index rises by 0.3840 from 656 to 486 nm, for an Abbe number of 5.9, which doesn't count, since the crystal absorbs at or near those wavelengths.", "Sunlight (AM1.5G) offers 21.2 mA/cm² above the band gap of 1.75 eV, of which a film 500 nm thick on a mirror, with no reflection at its front, absorbs 12.9 by direct transitions. With only the radiative loss of a perfect absorber with that gap, a film's efficiency would be 17.0%.", "Spin–orbit coupling, which is left out, narrows the least direct gap by 0.07 eV, and may move the onsets by as much."]}, "run_times": {"this_property": ["HSE06 single point with band energies (14 atoms, 36 k-points, bands at 6 k-points): 36 s on 32 vCPUs (AMD EPYC).", "r²SCAN+rVV10 single point with independent-particle optics, 2 runs (14 atoms, 45 k-points): 33 s (1 k-point for the optics, 100 empty bands) and 18 min (149 empty bands) on 4 vCPUs (AMD EPYC).", "Together these used 92 vCPU-minutes."]}}